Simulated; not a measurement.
{"formula": "AgZn3GaS5", "space_group": "P1", "property": "surface energy and band edges", "of": {"face": "(0 1 0)", "terminations": ["Zn, with S at 0.08 Å and ZnS at 0.44 Å beneath it as cut", "GaS, with AgS at 0.39 Å beneath it as cut"]}, "method": {"name": "r²SCAN on a slab", "program": "dft"}, "notes": ["The cut breaks 4.6 Zn–S (2.32 to 2.37 Å), 3.1 Ag–S (2.53 to 2.54 Å) and 1.5 Ga–S (2.33 Å) bonds per nm², for the two new faces together.", "The slab's two sides differ, so its energy and stress are their means, and any pair of numbers is in the order of the terminations.", "The slab is bare and stoichiometric. A learned potential (PET-OMat) chose its cut.", "The remaining notes are on the crystal's structure and ground state.", "r²SCAN puts Cu's and Ag's filled d levels too high, so such a compound's gap is typically 0.6 to 1.1 eV too narrow, and can close."], "caution": "Some of these results are doubtful; see the notes after them.", "values": {"mean_surface_energy_J_per_m2": null, "ionisation_energy_eV": null, "electron_affinity_eV": null}, "structure": {"cell": {"a": 6.339, "b": 6.667, "c": 10.193, "alpha": 70.97, "beta": 90, "gamma": 89.96}, "sites": [["Ag", "1a", 0, 0, 0], ["Ag", "1a", 0.4981, 0.1329, 0.4015], ["Zn", "1a", 0.0056, 0.7866, 0.407], ["Zn", "1a", 0.0064, 0.4077, 0.1982], ["Zn", "1a", 0.497, 0.3434, 0.9973], ["Zn", "1a", 0.5087, 0.9243, 0.8072], ["Zn", "1a", 0.512, 0.5241, 0.6027], ["Zn", "1a", 1.0029, 0.596, 0.8029], ["Ga", "1a", 0.0052, 0.1915, 0.6002], ["Ga", "1a", 0.5057, 0.7268, 0.2027], ["S", "1a", 0.1007, 0.1283, 0.4016], ["S", "1a", 0.1356, 0.5154, 0.6051], ["S", "1a", 0.1349, 0.3567, 1.0011], ["S", "1a", 0.1393, 0.9303, 0.784], ["S", "1a", 0.1457, 0.7206, 0.2161], ["S", "1a", 0.6025, 0.9985, 0.0085], ["S", "1a", 0.6338, 0.6, 0.7976], ["S", "1a", 0.6369, 0.7737, 0.4], ["S", "1a", 0.6377, 0.4181, 0.1877], ["S", "1a", 0.6456, 0.1926, 0.6179]], "relaxed_in": "r²SCAN", "starting_structure": "a calculated one from the Materials Project", "slab": {"atoms": 60, "thickness_A": 18.9, "surface_cell": {"a": 6.34, "b": 10.19, "gamma": 90.0}}}, "ground_state": {"method": "r²SCAN", "program": "dft", "energy_above_hull_meV_per_atom": 13, "magnetic_order": "none"}, "notes_on_the_results": {"notes": ["As cut, the slab has an electric field inside, from a polar cut or from charge that passes between its sides, and it wasn't relaxed. Another termination of this face needn't have one. Such a field tilts a slab's levels, and makes its energy depend on its thickness. So its figures are unreliable, and none is given as a value."], "on_the_method": {"known_error": "None applies, since it gives no value."}}, "run_times": {"this_property": ["The learned potential PET-OMat, first guess at the structure, which DFT may not use (20 atoms): 10 s on 4 vCPUs (AMD EPYC).", "The learned potential PET-OMat, screening and relaxations of candidate slabs, 6 runs (at most 128 atoms): from 86 s (1 face) to 9.2 min (19 faces) on 16 vCPUs, summing to 21 min.", "r²SCAN single point, 27 runs: from 15 s (20 atoms, 64 k-points) to 13 min (100 atoms, 36 k-points, cell with vacuum) on 16 vCPUs (AMD EPYC), summing to 81 min.", "r²SCAN single point, 4 runs (20 atoms): from 20 s (32 k-points) to 39 s (48 k-points) on 4 vCPUs, summing to 1.8 min.", "r²SCAN relaxation in a fixed cell, 2 runs (3 k-points, cell with vacuum, 5 steps): 58 s (80 atoms) and 99 s (120 atoms) on 16 vCPUs (AMD EPYC).", "r²SCAN single point with band energies (120 atoms, 8 k-points, bands at 11 k-points, cell with vacuum): 6.6 min on 16 vCPUs (AMD EPYC).", "r²SCAN single point with band energies, 2 runs (20 atoms, 24 k-points, bands at 1 k-point): 31 s each on 4 vCPUs (AMD EPYC).", "HSE06 single point (20 atoms, 24 k-points): 31 s on 16 vCPUs (AMD EPYC).", "HSE06 single point (80 atoms, 2 k-points, cell with vacuum): 26 min on 16 vCPUs (AMD EPYC).", "Together these used 37 vCPU-hours.", "These runs were for 11 cuts of its faces together."]}}